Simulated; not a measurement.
{"formula": "NpCCl", "space_group": "C2/m", "property": "effective masses", "method": {"name": "r²SCAN+rVV10 without spin–orbit coupling or phonons, as the bare bands' conductivity masses, averaged over each edge's carriers at 300 K", "program": "The DFT code and BoltzTraP2 26.3.1"}, "notes": ["The layers lie in the ab plane.", "A carrier's mass is the harmonic mean over directions.", "The distance to the next band is the least at one k-point, among the states within 0.1 eV of the edge.", "The moments are held in their order, which a real crystal may have lost at 300 K. Another order, even of nearly the same energy, can halve or double a heavy mass.", "Values are capped at 50 mₑ. A heavier mass is only rough, and the interpolation's noise can make it far too light.", "In reality an actinide's 5f bands are much changed by spin–orbit coupling and by correlation, which are left out, so the figures for any edge that is made of them are only a rough guide.", "The remaining notes are on the crystal's structure and ground state.", "A partly filled 5f shell has several states in r²SCAN, and a calculation can end in one that is up to 0.1 eV per atom above the lowest, with another gap and another ranking of the magnetic orders.", "The ground state's moments on neptunium are the spins alone, without the orbital moments that spin–orbit coupling brings. The real moments on neptunium, and their order, may be quite different, or they may vanish.", "r²SCAN puts the filled 5f levels of neptunium too high and the empty ones too low, so the real gap may be much wider than r²SCAN's.", "With spin–orbit coupling a gap in r²SCAN+rVV10 is usually too narrow, so it needn't be nearer the real one than the gap without.", "r²SCAN+rVV10 can choose the wrong magnetic order, or give one to a crystal that really has none."], "caution": "Some of these results are doubtful; see the notes after them.", "structure": {"cell": {"a": 7.268, "b": 3.701, "c": 9.187, "beta": 93.53}, "sites": [["Np", "4i", 0.1501, 0, 0.1551], ["C", "4i", 0.419, 0, 0.0331], ["Cl", "4i", 0.1651, 0, 0.6546]], "relaxed_in": "r²SCAN+rVV10", "starting_structure": "a calculated one from the Alexandria database"}, "values": {"electron_mass_mₑ": 1.6, "electron_masses_by_direction_mₑ": {"along a": 0.98, "along b": 1.1, "normal to the ab plane": "over 50"}, "electron_mass_within_layers_mₑ": 1.0, "electron_density_of_states_mass_mₑ": 2.9, "effective_density_of_conduction_states_at_300_K_per_cm3": 1.2e+20, "distance_to_the_next_conduction_band_of_its_spin_eV": 0.38, "hole_mass_mₑ": 3.1, "hole_masses_by_direction_mₑ": {"along b": 1.4, "at 12° from the normal to the bc plane": 4.5, "at 12° from c": 20}, "hole_mass_within_layers_mₑ": 2.2, "hole_density_of_states_mass_mₑ": 4.6, "effective_density_of_valence_states_at_300_K_per_cm3": 2.4e+20, "distance_to_the_next_valence_band_of_its_spin_eV": 0.0}, "ground_state": {"method": "r²SCAN+rVV10", "program": "dft", "energy_above_hull_meV_per_atom": 0, "magnetic_order": "antiferromagnetic", "kind_of_order_is_decided_in_this_method": false}, "notes_on_the_results": {"notes": ["Spin–orbit coupling, which is left out, takes much of r²SCAN+rVV10's gap, so the real masses may be far from these, and even several times lighter.", "Electrons: 0.98 mₑ along a, 1.12 along b and 130 normal to the ab plane, with a harmonic mean of 1.56. Within the layers the mass runs from 0.98 mₑ along a to 1.12 along b, with a harmonic mean of 1.04. Their density-of-states mass, with all bands and valleys, is 2.86 mₑ. At the edge's own wavevector, the next band of its spin lies 0.52 eV higher. Among the states within 0.1 eV of the edge, that vertical distance falls to about 0.38 eV.", "The magnetic cell is twice as large as the crystal's primitive cell. That folds the bands, so the next band can be the same one, brought from another wavevector.", "The remaining notes are on the crystal's structure and ground state.", "Its orders lie further apart than couplings of spins could put them, mostly by their fillings of the 5f orbitals, so the order is in doubt."], "on_the_method": {"known_error": "We have no test on magnets or on bands as narrow as its holes', whose masses depend strongly on the functional, and whose real carriers often hop as small polarons."}}, "run_times": {"this_property": ["r²SCAN+rVV10 single point with band energies, 6 runs (12 atoms, 160 k-points, spin-polarised): from 52 s (bands at 258 k-points) to 2.0 min (bands at 320 k-points) on 16 vCPUs, summing to 8.6 min.", "BoltzTraP2, band interpolation and Boltzmann transport (12 atoms, 18 bands, 515 irreducible k-points): 16 s on 4 vCPUs (Intel Xeon).", "Together these used 2.3 vCPU-hours."]}}